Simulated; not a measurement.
{"fragment": "SiF2N(CH3)2", "formula": "SiC2H6NF2", "face": "ZrSi₂(021)", "about": "Part of a network of reactions for the thermal atomic layer deposition of ZrSi2 on itself. The slab was cut from the crystal at rev-vdW-DF2's lattice (a = 3.698, b = 14.789, c = 3.674 Å), and is 8.9 Å thick, with its lowest 56% of atoms held and Si outermost. In rev-vdW-DF2 it had the lowest surface energy, by only 2.8%, of 36 endings of 9 low-index faces that aren't polar, each in its smallest cell, at chemical potentials midway between those of the film's equilibria with its two neighbouring solids. In rev-vdW-DF2's tests of this slab with Cl, CO and an adatom, a finer k-mesh than the energies' moved an energy of adsorption by up to 0.02 eV (1.3%), a wider cell (where the site was the same) by 0.03 eV (2.3%), and more held layers by 0.10 eV (7.1%), where the percentages are of those energies' mean size. By rev-vdW-DF2's static energies this ending would take up more Si even at the film's Si-poor limit, so a lone fragment here binds to a face that would probably be partly covered.", "method": "Plane-wave PAW DFT. rev-vdW-DF2 made the structures and vibrations, from starts that learned potentials proposed, and r²SCAN+rVV10, optB88-vdW and RPBE are single points on those structures. optB88-vdW is close kin to rev-vdW-DF2, so their agreement shows little, and RPBE has no dispersion, so it binds large fragments too weakly. A star marks what is adsorbed. Each fragment is alone in its cell on a clean face, where a film that grows is crowded and rough. Energies are electronic, with no zero-point energy unless they say so. The slab is Zr18Si36, with its lowest 30 atoms held, in a cell of 0.92 nm² by 25 Å, with a dipole correction. Its k-mesh is 2×2 shifted for structures and 3×3 for energies, which are extrapolated from a Gaussian smearing of 0.2 eV. Each energy had a search for lower electronic states. rev-vdW-DF2's also tested for a magnet, and the other methods have spin only where it found one. Free molecules and solids were relaxed in rev-vdW-DF2 too, in cells and meshes of their own, and each method has one cutoff for them and the slab. Atoms count as bonded within 1.22 times the sum of their covalent radii plus 0.1 Å, and hollows of different stacking aren't told apart. Wavenumbers are with the slab held still, so by the reduced mass the stretch of a bond to one of its atoms is too low, by up to about half where that atom is much the lighter.", "search": "The learned potential PET-MAD relaxed 112 starts, which were made by docking it at random sites. It then tried 96 changes to the lowest. Another learned potential relaxed 144 more starts. DFT relaxed 5 of the proposed structures.", "known_errors": ["Against 9 binding energies of H, O and small molecules on Ru, Rh and Ir, derived from measurements, the mean absolute error was 0.33 eV (29% of the mean size) in rev-vdW-DF2, 0.49 (43%) in r²SCAN+rVV10, 0.33 (29%) in optB88-vdW and 0.29 (25%) in RPBE. In rev-vdW-DF2, all of them were too strong. RPBE's error is mostly that of NH₃ and two alkanes, which it binds too weakly or not at all. In rev-vdW-DF2, 7 differences between them of over 0.2 eV (0.61 on average) were 25% off, and 100% had the right sign. So rev-vdW-DF2 missed our pass mark (0.2 eV and 25%, with differences under 50% off and 85% right in sign). Trends between faces are barely tested. No measured case had a halogen, a precursor or a large ligand, or was on Mo or a compound.", "A random 75 early fragments were searched again, about three times as hard and from another seed. In rev-vdW-DF2 that found a state over 0.1 eV lower (3% of a mean formation energy) in 6 of them, by at most 0.8 eV. The larger ones among them had had about 50 to 65 starts on PET-MAD, where later ones have 112."], "first_starts_that_became_something_else_on_PET-MAD": {"SiFN(CH3)2* + F*": 7}, "formation_energy_eV": {"reaction": "2 CH4(g) + NH3(g) + SiH4(g) + 2 HF(g) → SiF2N(CH3)2* + 5.5 H2(g)", "rev-vdW-DF2": -2.28, "r²SCAN+rVV10": -2.37, "optB88-vdW": -2.49, "RPBE": -0.64, "range": "1.85 eV, 95% of their mean size (0.21 eV without RPBE)", "signs": "agree"}, "in_rev-vdW-DF2": {"bonded": "Si to 1 Si and 1 Zr; F to 1 Zr", "bonds_to_the_slab_Å": {"Si10–Si(s)": [2.32], "Si10–Zr(s)": [3.36], "F11–Zr(s)": [2.57]}, "own_bonds_Å": {"C1–N5": 1.46, "N5–C6": 1.46, "N5–Si10": 1.7, "Si10–F11": 1.65, "Si10–F12": 1.61}, "bader_charge_e": -0.3, "bader_charges_e": {"C1": 0.35, "N5": -1.48, "C6": 0.34, "Si10": 2.2, "F11": -0.89, "F12": -0.86}, "work_function_eV": {"clean": 4.95, "with_it": 4.51}, "d_band_centre_of_the_bonded_atoms_when_clean_eV": 1.3, "largest_move_of_a_slab_atom_Å": 0.21, "wavenumbers_cm-1": "35 53 58 66 103 134 151 163 190 209 250 263 331 349 427 657 740 843 988 1061 1079 1127 1162 1291 1401 1417 1427 1432 1447 1471 2885 2891 2930 2938 2987 3026", "poses_and_their_eV_above_it_on_the_structures_mesh": [["Si to 1 Si and 1 Zr; F to 1 Zr", 0.0], ["Si to 1 Si and 1 Zr", 0.03], ["N to 1 Si; Si to 1 Si", 0.11]], "structure_Å": "C1 0.00 0.00 3.00; H2 0.74 0.71 2.60; H3 -0.99 0.31 2.64; H4 0.01 0.07 4.10; N5 0.30 -1.36 2.57; C6 1.63 -1.82 2.95; H7 1.82 -2.84 2.57; H8 1.74 -1.84 4.05; H9 2.42 -1.16 2.54; Si10 -0.69 -2.35 1.62; F11 -2.13 -1.55 1.50; F12 -1.03 -3.71 2.42; Zr(s) -2.46 -1.30 -1.04; Si(s) -0.11 -2.86 -0.56"}, "run_times": ["a search for a fragment's poses with the learned potential PET-MAD (66 atoms): 411 s on 16 vCPUs (AMD EPYC).", "relaxations with a learned potential, and not DFT (66 atoms): 24 s on one shared H100.", "rev-vdW-DF2 relaxation of a slab, 6 runs (54 to 66 atoms): 18 to 111 s each on 16 vCPUs (AMD EPYC, Intel Xeon).", "rev-vdW-DF2 single point on a slab, with a search for lower electronic states, 4 runs (54 to 66 atoms): 11 to 97 s each on 16 vCPUs (AMD EPYC).", "r²SCAN+rVV10 single point on a slab, with a search for lower electronic states, 2 runs (54 to 66 atoms): 105 to 124 s each on 16 vCPUs (AMD EPYC, Intel Xeon).", "optB88-vdW single point on a slab, with a search for lower electronic states, 2 runs (54 to 66 atoms): 29 to 50 s each on 16 vCPUs (AMD EPYC, Intel Xeon).", "RPBE single point on a slab, with a search for lower electronic states, 2 runs (54 to 66 atoms): 16 to 58 s each on 16 vCPUs (AMD EPYC, Intel Xeon).", "rev-vdW-DF2 force constants of an adsorbate by finite differences in the DFT code, 2 runs (66 atoms): 512 to 848 s each on 16 vCPUs (Intel Xeon)."]}